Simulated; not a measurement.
{"formula": "Pd8Ga2Sn", "space_group": "C2/m", "property": "orbital make-up of the electronic states", "method": {"name": "r²SCAN, with Löwdin's projections of the states", "program": "our DFT code", "known_error": "In our tests on 61 crystals, our DFT code and VASP agreed within 0.05 eV on a centre and 1 point on a share nine times in ten, but another choice of orbitals often changes a share by 10 to 60% of itself, and typically moves a centre by 0.1 eV, or by 0.3 for an early metal's d and 0.7 for a metal's p."}, "notes": ["Our DFT code projects the states on free atoms' orbitals, made orthogonal by Löwdin's method, and our own script averages over energy, so counts and shares are approximate.", "A shell's centre is the mean energy of the middle 80% of its filled states, over all its element's atoms, and its marks are the means around their 10% and 90% points. Its count includes its share of the bonds, so a formally empty shell has one too.", "Energies are from the Fermi level, and states are counted down to −12 eV, or −17 for Ga 4s, Ga 4p, Sn 5s and Sn 5p. A shell may have gaps between its marks, so its centre is a mean and needn't be a level. Weight in a distant band can pull a mark far out, and the centre too.", "Densities of states are of both spins, and are converged to about 5%, except beside narrow peaks and in dips. Those at the Fermi level are averaged over about 0.1 eV, so beside a steep edge they take in its tail.", "The rest of the states lies in shells that aren't named, such as most elements' outer s, or in no orbital, as between the atoms. Most metals' empty p shells aren't projected on, so their neighbours' counts and shares take in part of that weight.", "These states are calculated without spin–orbit coupling, which would split Sn 5p."], "structure": {"cell": {"a": 14.013, "b": 4.062, "c": 6.293, "beta": 109.72}, "sites": [["Pd", "4i", 0.0999, 0, 0.4728], ["Pd", "4i", 0.1768, 0, 0.936], ["Pd", "4i", 0.3314, 0, 0.751], ["Pd", "4i", 0.4642, 0, 0.2589], ["Ga", "4i", 0.2948, 0, 0.3306], ["Sn", "2a", 0, 0, 0]], "relaxed_in": "r²SCAN", "starting_structure": "a calculated one from the Alexandria database"}, "values": {"filled_shells": {"Pd 4d": {"electrons_per_atom": 9.3, "centre_eV": -2.88, "lower_mark_eV": -4.8, "upper_mark_eV": -1.1}, "Ga 4s": {"electrons_per_atom": 1.1, "centre_eV": -7.13, "lower_mark_eV": -8.6, "upper_mark_eV": -1.9}, "Ga 4p": {"electrons_per_atom": 2.0, "centre_eV": -3.9, "lower_mark_eV": -6.0, "upper_mark_eV": -0.9}, "Sn 5s": {"electrons_per_atom": 1.3, "centre_eV": -8.12, "lower_mark_eV": -9.4, "upper_mark_eV": -2.2}, "Sn 5p": {"electrons_per_atom": 2.5, "centre_eV": -3.93, "lower_mark_eV": -5.6, "upper_mark_eV": -0.8}}, "states_at_the_fermi_level_per_eV_per_atom": 0.36, "mean_states_per_eV_per_atom_in_ranges_from_the_fermi_level": {"−1.5 to 0 eV": 0.88, "−0.3 to 0 eV": 0.38, "0 to 0.3 eV": 0.37, "0 to 1.5 eV": 0.32}, "shares_at_the_fermi_level_percent": {"Pd 4d": 54, "Ga 4p": 16, "Sn 5p": 10, "Ga 4s": 5, "Sn 5s": 2, "the rest": 14}, "states_at_the_fermi_level_per_eV_per_atom_of_its_element": {"Pd 4d": 0.27, "Ga 4s": 0.091, "Ga 4p": 0.31, "Sn 5s": 0.086, "Sn 5p": 0.38}}, "ground_state": {"method": "r²SCAN", "program": "our DFT code", "energy_above_hull_meV_per_atom": 35, "magnetic_order": "none"}, "notes_on_the_results": {"notes": ["Within 1.5 eV of the Fermi level the density of states, per eV and atom and averaged over about 0.1 eV, is highest (1.64) at the lower end of that range. Within 1.5 eV of the Fermi level it is lowest (0.26) at the upper end of that range."]}, "run_times": {"this_property": ["Our DFT code, r²SCAN single point with density of states (11 atoms, 486 k-points, 3,179-point k-mesh for the density of states): 2.3 min on 16 vCPUs (Intel Xeon)."]}}